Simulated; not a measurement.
{"formula": "ZnO", "space_group": "P6_3mc", "property": "sound speeds, the Debye temperature, and rough estimates of the thermal conductivity", "method": {"name": "Christoffel's equation for sound, starting from the crystal as relaxed in rev-vdW-DF2", "program": "VASP 6.6.1", "run_in": "rev-vdW-DF2", "by_quantity": ["Debye temperature, longitudinal speed of sound, transverse speed of sound: rev-vdW-DF2, from the elastic constants"], "in_general": "The elastic constants, from strained cells in the ground state's own method, give the speeds and the Debye temperature. Cahill's model gives the conductivity of a glass, and Slack's formula a rough one for the crystal, with no scattering calculated and the anharmonicity guessed from Poisson's ratio. In our test on 51 measured crystals, with r²SCAN's elastic constants, Slack's was typically off by a factor of 2.6, either way. The ground state's own program gives the stresses. Our own scripts fit the elastic constants to them, and apply the published formulas."}, "structure": {"cell": {"a": 3.255, "c": 5.263}, "sites": [["Zn", "2b", "1/3", "2/3", 0], ["O", "2b", "1/3", "2/3", 0.3785]], "relaxed_in": "rev-vdW-DF2", "starting_structure": "a measured one from the Crystallography Open Database"}, "values": {"longitudinal_sound_speed_of_a_polycrystal_in_km/s": 5.83, "shear_sound_speed_of_a_polycrystal_in_km/s": 2.7, "Debye_mean_of_the_sound_speeds_in_km/s": 3.03, "highest_sound_speed_in_any_direction_in_km/s": 6.12, "lowest_sound_speed_in_any_direction_in_km/s": 2.54, "acoustic_impedance_of_a_polycrystal_in_MRayl": 32.6, "Debye_temperature_from_the_elastic_constants_in_K": 393, "least_lattice_thermal_conductivity_at_300_K_by_Cahill's_model_in_W/(m_K)": 1.02, "lattice_thermal_conductivity_at_300_K_by_Slack's_formula_in_W/(m_K)": 4.4}, "notes_on_the_results": {"notes": ["Sound, from the elastic constants by VASP's rev-vdW-DF2: in a polycrystal 5.83 km/s lengthwise and 2.70 in shear, from a bulk modulus of 136 GPa, a shear modulus of 40.7 GPa and a density of 5.60 g/cm³. Its acoustic impedance is 32.6 MRayl.", "The three waves' speeds in km/s are 5.88, 2.66 and 2.54 along a; 6.12, 2.54 and 2.54 along c. Over all directions they range from 2.54 to 6.12.", "Debye temperature: 393 K, from a mean speed of 3.03 km/s, which is over the single crystal's directions and weights the slowest waves most.", "Cahill's model gives 1.02 W/(m K) at 300 K for the conductivity that its lattice would have as a glass, which is roughly the least that it could have.", "Slack's formula gives 4.4 W/(m K) at 300 K, for 4 atoms in the primitive cell and a Grüneisen parameter of 2.25, which is only guessed from Poisson's ratio, 0.36. No scattering of phonons was calculated."]}, "run_times": {"this_calculation": ["The learned potential PET-OMat, finite-difference Hessian to precondition DFT's relaxation, 4 runs (4 atoms): 9 to 12 s each on 4 vCPUs (AMD EPYC), summing to 40 s.", "VASP, rev-vdW-DF2 relaxation in a fixed cell for the elastic constants, 4 runs (4 atoms, 1,352 k-points): from 49 s (2 steps) to 2.1 min (3 steps) on 16 vCPUs (AMD EPYC), summing to 5.5 min.", "Together these used 91 vCPU-minutes."]}}